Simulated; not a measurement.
{"formula": "Cd3ZnO4", "space_group": "Pmn2_1", "property": "phonon spectrum", "method": {"name": "harmonic phonons by finite displacements in r²SCAN", "program": "The DFT code for the forces and phonopy 4.13 for the interpolation, with our own scripts for the force constants and sums", "known_error": "In our tests of r²SCAN on insulators without moments, the highest optical frequency at Γ, without any longitudinal shift, was typically 1.3% from the measured one (91 crystals) and the entropy at 298 K 1.2% (62), with nine in ten within about 6 and 4%, but one soft polar mode was 30% too low."}, "notes": ["The force constants are from frozen waves at 8 distinct wavevectors, on a superlattice that is at least 11 Å across.", "The sums over the modes are given whether or not the crystal survives to each temperature, and leave out anharmonicity and thermal expansion.", "An instability between the calculated wavevectors could be missed, as could a weak one to a uniform strain.", "The Debye temperature is that of a Debye spectrum with the same mean frequency, and can lie far from the usual one, which rests on the sound waves.", "The dispersion's lines are in the reciprocal axes of the conventional cell, and run from Γ up to the wave that doubles the primitive cell. A point with * is interpolated, which is least sure for the lowest branches, and can make a real mode imaginary. Without the LO–TO splitting, its longitudinal modes may be too low at ζ = 0, and any interpolated point is less sure.", "Wavevectors q are in the reciprocal axes of the conventional cell.", "The remaining notes are on the crystal's structure and ground state.", "The gap of an oxide of Zn, Cd, In or tetravalent Sn in r²SCAN is often half the real one."], "caution": "Some of these results are doubtful; see the notes after them.", "structure": {"cell": {"a": 7.052, "b": 6.117, "c": 5.57}, "sites": [["Cd", "2a", 0, 0.1581, 0], ["Cd", "4b", 0.2477, 0.3307, 0.498], ["Zn", "2a", 0, 0.8292, 0.4963], ["O", "2a", 0, 0.1361, 0.6028], ["O", "2a", 0, 0.8259, 0.1433], ["O", "4b", 0.233, 0.6771, 0.6003]], "relaxed_in": "r²SCAN", "starting_structure": "a calculated one from the Alexandria database"}, "values": {"has_imaginary_modes": false, "highest_frequency_cm-1": 526, "optical_frequencies_at_gamma_cm-1": [50, 59, 62, 77, 78, 79, 87, 91, 94, 112, 112, 113, 117, 126, 154, 182, 186, 190, 192, 202, 202, 324, 349, 358, 358, 361, 376, 384, 391, 394, 394, 399, 409, 432, 443, 444, 454, 456, 464, 475, 479, 483, 484, 511, 513], "frequencies_at_zone_boundary_cm-1": {"q = (0, 1/2, 0)": [33, 37, 51, 51, 53, 57, 75, 78, 79, 86, 93, 94, 112, 115, 115, 124, 126, 133, 177, 186, 189, 197, 202, 202, 332, 346, 352, 367, 376, 382, 386, 389, 397, 400, 418, 429, 431, 436, 442, 456, 470, 471, 479, 482, 487, 505, 513, 517], "q = (0, 0, 1/2)": [43, 43, 43, 43, 53, 53, 58, 58, 77, 77, 80, 80, 103, 103, 108, 108, 134, 134, 196, 196, 198, 198, 208, 208, 356, 356, 363, 363, 377, 377, 379, 379, 402, 402, 411, 411, 438, 438, 442, 442, 478, 478, 481, 481, 485, 485, 519, 519], "q = (1/2, 0, 0)": [43, 43, 45, 45, 76, 76, 88, 88, 94, 94, 100, 100, 109, 109, 114, 114, 130, 130, 177, 177, 192, 192, 195, 195, 335, 335, 369, 369, 376, 376, 399, 399, 407, 407, 423, 423, 445, 445, 449, 449, 467, 467, 477, 477, 496, 496, 510, 510], "q = (1/2, 0, 1/2)": [43, 43, 58, 58, 62, 62, 70, 70, 74, 74, 85, 85, 109, 109, 115, 115, 143, 143, 170, 170, 200, 200, 204, 204, 358, 358, 364, 364, 380, 380, 381, 381, 401, 401, 427, 427, 439, 439, 451, 451, 467, 467, 480, 480, 489, 489, 518, 518], "q = (0, 1/2, 1/2)": [52, 52, 60, 60, 62, 62, 64, 64, 69, 69, 84, 84, 84, 84, 94, 94, 153, 153, 178, 178, 206, 206, 208, 208, 363, 363, 371, 371, 375, 375, 386, 386, 394, 394, 415, 415, 425, 425, 441, 441, 475, 475, 488, 488, 488, 488, 521, 521], "q = (1/2, 1/2, 0)": [56, 56, 61, 61, 62, 62, 68, 68, 91, 91, 96, 96, 120, 120, 124, 124, 139, 139, 168, 168, 187, 187, 195, 195, 339, 339, 361, 361, 383, 383, 394, 394, 407, 407, 424, 424, 437, 437, 448, 448, 465, 465, 482, 482, 496, 496, 514, 514], "q = (1/2, 1/2, 1/2)": [59, 59, 60, 60, 64, 64, 75, 75, 76, 76, 87, 87, 94, 94, 96, 96, 165, 165, 189, 189, 189, 189, 192, 192, 364, 364, 367, 367, 373, 373, 394, 394, 407, 407, 414, 414, 430, 430, 443, 443, 472, 472, 483, 483, 492, 492, 521, 521]}, "dispersion_cm-1": {"(ζ, 0, 0)": {"ζ = 0": [0, 0, 0, 50, 59, 62, 77, 78, 79, 87, 91, 94, 112, 112, 113, 117, 126, 154, 182, 186, 190, 192, 202, 202, 324, 349, 358, 358, 361, 376, 384, 391, 394, 394, 399, 409, 432, 443, 444, 454, 456, 464, 475, 479, 483, 484, 511, 513], "ζ = 1/4*": [20, 20, 55, 59, 63, 67, 68, 80, 85, 94, 97, 99, 103, 111, 115, 120, 125, 146, 177, 185, 188, 192, 199, 200, 327, 344, 363, 365, 373, 390, 393, 395, 397, 403, 410, 415, 436, 440, 444, 453, 455, 466, 467, 476, 481, 501, 511, 519], "ζ = 1/2": [43, 43, 45, 45, 76, 76, 88, 88, 94, 94, 100, 100, 109, 109, 114, 114, 130, 130, 177, 177, 192, 192, 195, 195, 335, 335, 369, 369, 376, 376, 399, 399, 407, 407, 423, 423, 445, 445, 449, 449, 467, 467, 477, 477, 496, 496, 510, 510]}, "(0, ζ, 0)": {"ζ = 0": [0, 0, 0, 50, 59, 62, 77, 78, 79, 87, 91, 94, 112, 112, 113, 117, 126, 154, 182, 186, 190, 192, 202, 202, 324, 349, 358, 358, 361, 376, 384, 391, 394, 394, 399, 409, 432, 443, 444, 454, 456, 464, 475, 479, 483, 484, 511, 513], "ζ = 1/4*": [22, 22, 47, 60, 63, 67, 68, 74, 79, 85, 89, 96, 102, 102, 113, 121, 127, 154, 179, 185, 193, 196, 197, 201, 327, 350, 353, 363, 379, 384, 388, 392, 398, 403, 404, 411, 428, 433, 444, 449, 463, 466, 473, 477, 486, 499, 508, 525], "ζ = 1/2": [33, 37, 51, 51, 53, 57, 75, 78, 79, 86, 93, 94, 112, 115, 115, 124, 126, 133, 177, 186, 189, 197, 202, 202, 332, 346, 352, 367, 376, 382, 386, 389, 397, 400, 418, 429, 431, 436, 442, 456, 470, 471, 479, 482, 487, 505, 513, 517]}, "(0, 0, ζ)": {"ζ = 0": [0, 0, 0, 50, 59, 62, 77, 78, 79, 87, 91, 94, 112, 112, 113, 117, 126, 154, 182, 186, 190, 192, 202, 202, 324, 349, 358, 358, 361, 376, 384, 391, 394, 394, 399, 409, 432, 443, 444, 454, 456, 464, 475, 479, 483, 484, 511, 513], "ζ = 1/4*": [26, 26, 49, 55, 57, 59, 71, 72, 78, 81, 84, 89, 98, 100, 111, 111, 116, 159, 189, 190, 196, 196, 198, 207, 350, 358, 361, 364, 367, 378, 381, 387, 392, 397, 401, 409, 430, 438, 443, 451, 455, 474, 477, 480, 482, 492, 516, 518], "ζ = 1/2": [43, 43, 43, 43, 53, 53, 58, 58, 77, 77, 80, 80, 103, 103, 108, 108, 134, 134, 196, 196, 198, 198, 208, 208, 356, 356, 363, 363, 377, 377, 379, 379, 402, 402, 411, 411, 438, 438, 442, 442, 478, 478, 481, 481, 485, 485, 519, 519]}}, "density_of_states": {"bin_width_cm-1": 40, "percent_of_modes": [1, 17, 15, 4, 10, 3, 0, 0, 4, 14, 11, 10, 9, 1]}, "mean_frequency_cm-1": 270, "mean_frequency_by_element_cm-1": {"Cd": 120, "Zn": 181, "O": 404}, "debye_temperature_of_the_mean_frequency_K": 517, "widest_gap_cm-1": 115, "branch_groups": [{"branches": 24, "range_cm-1": [0, 209], "kinetic_energy_percent": {"Cd": 70, "Zn": 22}}, {"branches": 24, "range_cm-1": [324, 526], "kinetic_energy_percent": {"O": 92}}], "zero_point_energy_meV_per_atom": 50.2, "vibrational_free_energy_meV_per_atom": {"50 K": 49, "100 K": 46, "200 K": 30, "298 K": 6, "600 K": -107, "1000 K": -314}, "vibrational_entropy_J_per_K_mol_atoms": {"50 K": 3.9, "100 K": 9.8, "200 K": 19.7, "298 K": 27.5, "600 K": 43.3, "1000 K": 55.7}, "isochoric_heat_capacity_J_per_K_mol_atoms": {"50 K": 6.3, "100 K": 11.0, "200 K": 17.7, "298 K": 20.9, "600 K": 23.8, "1000 K": 24.5}, "isochoric_specific_heat_at_298_K_J_per_g_K": 0.359, "mean_on_site_force_constant_N_per_m": {"Cd": 146, "Zn": 168, "O": 164}, "rms_displacement_along_one_axis_at_298_K_Å": {"Cd": 0.111, "Zn": 0.099, "O": 0.106}, "rms_displacement_along_one_axis_at_0_K_Å": {"Cd": 0.042, "Zn": 0.044, "O": 0.058}, "rms_displacement_by_axis_at_298_K_Å": {"Cd": {"a": 0.109, "b": 0.111, "c": 0.112}, "Zn": {"a": 0.099, "b": 0.101, "c": 0.097}, "O": {"a": 0.104, "b": 0.107, "c": 0.107}}}, "ground_state": {"method": "r²SCAN", "program": "dft", "energy_above_hull_meV_per_atom": 62, "magnetic_order": "none"}, "notes_on_the_results": {"notes": ["With so small a gap the electrons are smeared by 0.15 eV, as a metal's are, which can put some of them across it.", "The band gap in r²SCAN is too small for Born charges, so the LO–TO splitting is left out near Γ, and the top of each band of modes may be too low. So may the highest frequency, and any gap between the bands may be too wide or not be real.", "The zone's boundary is listed only where a wave doubles the cell. The softest mode there has 76% of its kinetic energy on Cd, 12% on O and 12% on Zn, and moves the atoms mostly along a."]}, "run_times": {"this_property": ["r²SCAN single point (16 atoms, 192 k-points): 52 s on 4 vCPUs (AMD EPYC).", "r²SCAN single point, 118 runs: from 13 s (16 atoms, 192 k-points) to 2.1 min (32 atoms, 96 k-points) on 16 vCPUs, summing to 92 min.", "phonopy, phonon spectrum and thermal properties from given force constants (16 atoms): 1 s on 4 vCPUs (AMD EPYC).", "phonopy, phonon density of states from given force constants (16 atoms): 2 s on 4 vCPUs (AMD EPYC).", "phonopy, phonon dispersion from given force constants (16 atoms): 2 s on 4 vCPUs (AMD EPYC).", "Together these used 25 vCPU-hours."]}}